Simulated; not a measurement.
{"material": "amorphous MgO on monolayer MoTe₂", "family": "amorphous insulators on monolayer channels", "design": {"channel": "MoTe2", "host": "Mg", "guest": null, "share": 0.5, "nitrogen": 0}, "what": "one periodic stack of amorphous MgO and monolayer MoTe₂, with two interfaces", "formula": "Mg90Mo12H8O94Te24", "method": "A stack is periodic, with one perfect trigonal prismatic sheet of 12 formula units between the two faces of a film of the insulator. The film was melted and quenched alone by the learned potential PET-MAD, with every mass set to 25 u, and four hydrogens on each face, which extra anions balance (two H₂O in an oxide). Restraints kept it within 21 Å, the anions apart, and each hydrogen on an anion near its face. That potential, with D3's dispersion, laid the sheet on the film and set the stack's height. Then r²SCAN+rVV10 relaxed its atoms for up to about eight steps at Γ, and r²SCAN at one other k-point lined up the sheet and the film's middle by the potentials at their atoms. The insulator's edges are medians over 6 cells of the glass alone, which PET-MAD quenched and r²SCAN relaxed. They are from PBE0 with 1/ε∞ of exact exchange, in one snapshot of PET-MAD's zero-point and 300 K vibrations. The sheet is cut from the 2H crystal, as r²SCAN+rVV10 relaxes that. Its edges are the free sheet's in HSE06, each moved as spin–orbit coupling moves r²SCAN's. The code is our DFT code, but for the crystal, the spin–orbit shifts and the glass's ε∞, which are VASP's.", "check_against_measurements": {"summary": "This method failed its check, against 20 barriers for holes by photoemission on MoS₂ and WS₂ of one or more layers. A change of insulator was 1.31 eV off (root mean square), where 0.5 was allowed and predicting no change gives 1.28. The values were 1.0 eV off, and the worst, one each of TiO₂ and ZnO, 2.5 eV. Three changes of channel on silica were 0.95 eV off, against 0.57. Six conduction edges by internal photoemission were from 0.4 eV too low to 1.4 eV too high. These figures are from before hydrogen was tethered to the anions in the melt. The channel's gap, which the barrier for electrons subtracts, is unchecked, as are the density, the permittivity and the bonds.", "properties": {}}, "caveats": ["The barriers rest on the dipoles of the film's faces, which the potential and the assumed amount of hydrogen set, and the standard errors leave that out. The potential feels no long-range field, and nothing keeps a film unpolarised. So a stack's barriers are for the film's middle, between faces whose own can differ by 2 eV. An insulator that is grown on a sheet may meet it quite differently, and its screening of the sheet's gap isn't included.", "A stack has a gap if r²SCAN gives it over 0.3 eV at its one k-point. The others are averaged in, and the mean is unsound if they are the majority.", "By our own rule, a cell is partly crystallised if its cations' strongest Bragg peak is over half a perfect crystal's. Glassy ones have 0.15 to 0.4 of it, and some lie between.", "The hybrid's gaps of these glasses can miss those of real films by about 2 eV either way. Silica's is 9.9 eV against a measured 8.9 (Afanas'ev and Stesmans, 2000).", "The quick quench leaves defects in some films, such as molecules of water, or silicon with under four anions."], "this_stack": {"electron_barrier_ev": 2.624, "hole_barrier_ev": 1.663, "r2scan_gap_at_one_k_point_ev": 0.97}, "mean_of_all_stacks": {"electron_barrier_ev": 2.377, "hole_barrier_ev": 1.91, "percent_with_a_gap": 100.0}, "partly_crystallised": false, "strongest_bragg_peak_of_the_cations": 0.199, "closest_pair_across_without_hydrogen": {"atoms": "Te–O", "angstrom": 3.01}, "hydrogens_on_no_anion": 0, "quench_ps": 15.3, "structure_from_learned_potential": {"lattice_angstrom": [[12.271, 0.0, 0.0], [-6.135, 10.627, 0.0], [0.0, 0.0, 26.74]], "sites_fractional": [["Mo", 0.1564, 0.6601, 0.0616], ["Te", 0.8232, 0.328, 0.9929], ["Te", 0.8249, 0.328, 0.1273], ["Mo", 0.3235, 0.9938, 0.0613], ["Te", 0.9909, 0.6605, 0.994], ["Te", 0.9889, 0.6599, 0.1284], ["Mo", 0.1574, 0.1603, 0.0604], ["Te", 0.8248, 0.8273, 0.9939], ["Te", 0.8233, 0.827, 0.1271], ["Mo", 0.3239, 0.4936, 0.0615], ["Te", 0.9904, 0.1595, 0.9925], ["Te", 0.99, 0.1598, 0.1265], ["Mo", 0.4874, 0.8248, 0.062], ["Te", 0.1585, 0.4949, 0.9939], ["Te", 0.1551, 0.4918, 0.1281], ["Mo", 0.4895, 0.3268, 0.0612], ["Te", 0.1579, 0.9933, 0.9938], ["Te", 0.1568, 0.9941, 0.1282], ["Mo", 0.655, 0.6617, 0.0606], ["Te", 0.3241, 0.3275, 0.9939], ["Te", 0.3231, 0.326, 0.1283], ["Mo", 0.8245, 0.9939, 0.0601], ["Te", 0.4878, 0.6603, 0.9937], ["Te", 0.4896, 0.6593, 0.1293], ["Mo", 0.6567, 0.1631, 0.0606], ["Te", 0.3228, 0.8265, 0.9946], ["Te", 0.3221, 0.8268, 0.1292], ["Mo", 0.824, 0.4943, 0.0607], ["Te", 0.4891, 0.1605, 0.9935], ["Te", 0.4895, 0.1602, 0.1281], ["Mo", 0.9911, 0.8273, 0.061], ["Te", 0.6559, 0.4937, 0.9944], ["Te", 0.657, 0.4961, 0.1271], ["Mo", 0.9903, 0.3268, 0.0599], ["Te", 0.6535, 0.9923, 0.9952], ["Te", 0.6591, 0.9959, 0.1261], ["O", 0.6652, 0.8462, 0.3594], ["Mg", 0.5422, 0.4886, 0.8674], ["Mg", 0.5097, 0.2149, 0.4581], ["Mg", 0.0051, 0.9728, 0.8059], ["O", 0.1446, 0.6078, 0.3812], ["O", 0.0505, 0.5601, 0.7772], ["Mg", 0.7333, 0.4161, 0.8087], ["O", 0.6104, 0.508, 0.6866], ["Mg", 0.4386, 0.3909, 0.6571], ["O", 0.3578, 0.6171, 0.7374], ["Mg", 0.3956, 0.6831, 0.5223], ["Mg", 0.5058, 0.1904, 0.8212], ["O", 0.8477, 0.9531, 0.6025], ["O", 0.836, 0.9175, 0.2522], ["O", 0.6248, 0.9573, 0.7617], ["Mg", 0.53, 0.4358, 0.7526], ["O", 0.4587, 0.8354, 0.6752], ["Mg", 0.7629, 0.4497, 0.4661], ["Mg", 0.4431, 0.9387, 0.4798], ["O", 0.3771, 0.8629, 0.3135], ["O", 0.8889, 0.1415, 0.7883], ["Mg", 0.0557, 0.8846, 0.7171], ["O", 0.9227, 0.3027, 0.6022], ["O", 0.5151, 0.8601, 0.5239], ["O", 0.6463, 0.6651, 0.8931], ["O", 0.6493, 0.2839, 0.6017], ["Mg", 0.6571, 0.4437, 0.582], ["O", 0.0647, 0.358, 0.7225], ["Mg", 0.6689, 0.8216, 0.8572], ["O", 0.6042, 0.598, 0.395], ["Mg", 0.3061, 0.6833, 0.4221], ["O", 0.3796, 0.2185, 0.4972], ["Mg", 0.9836, 0.1748, 0.725], ["O", 0.8524, 0.292, 0.3922], ["Mg", 0.7918, 0.9565, 0.7538], ["Mg", 0.4249, 0.5523, 0.5931], ["Mg", 0.3979, 0.9345, 0.713], ["Mg", 0.9559, 0.0741, 0.2847], ["O", 0.2808, 0.9274, 0.4968], ["O", 0.0659, 0.8543, 0.792], ["O", 0.1947, 0.0435, 0.5706], ["O", 0.3876, 0.6154, 0.3831], ["O", 0.5548, 0.1082, 0.7], ["Mg", 0.9419, 0.9972, 0.665], ["O", 0.9951, 0.0343, 0.5156], ["Mg", 0.2089, 0.4077, 0.491], ["O", 0.3186, 0.4593, 0.6533], ["O", 0.3606, 0.2073, 0.6531], ["Mg", 0.5249, 0.7728, 0.7431], ["O", 0.8222, 0.0639, 0.6883], ["O", 0.5585, 0.5609, 0.8007], ["O", 0.8943, 0.3916, 0.2952], ["O", 0.3847, 0.1294, 0.3967], ["O", 0.1427, 0.8746, 0.3682], ["Mg", 0.2356, 0.64, 0.7823], ["Mg", 0.4454, 0.5346, 0.4323], ["O", 0.6055, 0.6986, 0.5963], ["O", 0.5172, 0.6938, 0.2749], ["O", 0.5974, 0.3816, 0.3178], ["Mg", 0.4568, 0.8873, 0.6017], ["Mg", 0.1456, 0.8606, 0.5419], ["O", 0.7211, 0.8098, 0.4853], ["Mg", 0.7449, 0.1979, 0.4528], ["O", 0.9049, 0.8335, 0.4123], ["Mg", 0.1815, 0.3537, 0.8626], ["Mg", 0.401, 0.3745, 0.5232], ["O", 0.0311, 0.3346, 0.4743], ["Mg", 0.6392, 0.0071, 0.6849], ["O", 0.0024, 0.3116, 0.8717], ["Mg", 0.3757, 0.0807, 0.5409], ["Mg", 0.3078, 0.2212, 0.4274], ["O", 0.7946, 0.3007, 0.7957], ["Mg", 0.8533, 0.1187, 0.6156], ["O", 0.3972, 0.0099, 0.6041], ["O", 0.6404, 0.0165, 0.4259], ["Mg", 0.2324, 0.7874, 0.3562], ["Mg", 0.0535, 0.3989, 0.2771], ["Mg", 0.3203, 0.6379, 0.6659], ["Mg", 0.791, 0.5427, 0.7018], ["O", 0.7773, 0.326, 0.5052], ["Mg", 0.6736, 0.9438, 0.4853], ["O", 0.933, 0.0988, 0.4144], ["O", 0.3909, 0.1271, 0.2878], ["O", 0.4925, 0.4326, 0.5864], ["Mg", 0.3949, 0.7521, 0.2678], ["O", 0.5362, 0.1107, 0.5029], ["Mg", 0.6767, 0.8784, 0.5847], ["Mg", 0.0682, 0.5515, 0.4661], ["O", 0.7963, 0.5801, 0.7794], ["Mg", 0.0904, 0.3616, 0.6445], ["O", 0.7192, 0.5408, 0.5169], ["O", 0.4568, 0.5629, 0.5087], ["O", 0.1053, 0.1574, 0.8409], ["O", 0.6858, 0.7751, 0.7225], ["O", 0.4985, 0.7524, 0.827], ["O", 0.3423, 0.6686, 0.5904], ["Mg", 0.9913, 0.9454, 0.5768], ["Mg", 0.0139, 0.4981, 0.708], ["Mg", 0.9598, 0.7182, 0.3879], ["Mg", 0.9081, 0.8688, 0.4845], ["O", 0.9656, 0.6933, 0.7044], ["Mg", 0.7826, 0.2192, 0.3242], ["Mg", 0.2274, 0.9644, 0.6337], ["O", 0.2535, 0.9722, 0.7098], ["O", 0.9317, 0.5726, 0.4366], ["O", 0.3403, 0.3264, 0.7462], ["O", 0.7877, 0.1129, 0.5127], ["Mg", 0.7203, 0.1154, 0.8099], ["O", 0.2451, 0.5901, 0.4819], ["Mg", 0.1957, 0.2726, 0.3024], ["O", 0.5552, 0.0731, 0.8389], ["O", 0.1089, 0.0944, 0.3254], ["Mg", 0.6422, 0.6492, 0.527], ["Mg", 0.0057, 0.2803, 0.3997], ["Mg", 0.5401, 0.6723, 0.3447], ["O", 0.2161, 0.4757, 0.8103], ["O", 0.8121, 0.0793, 0.3114], ["O", 0.645, 0.3518, 0.2295], ["Mg", 0.3851, 0.5275, 0.2526], ["O", 0.3306, 0.1176, 0.8], ["O", 0.3062, 0.3701, 0.4423], ["Mg", 0.5315, 0.2234, 0.353], ["O", 0.9921, 0.0072, 0.7349], ["Mg", 0.2136, 0.2055, 0.6109], ["Mg", 0.9468, 0.1426, 0.4869], ["Mg", 0.7656, 0.4467, 0.2851], ["O", 0.1145, 0.3536, 0.3409], ["O", 0.0302, 0.9037, 0.6447], ["O", 0.0627, 0.1836, 0.6463], ["Mg", 0.898, 0.6114, 0.5403], ["O", 0.1308, 0.5446, 0.6525], ["Mg", 0.7285, 0.6966, 0.7819], ["O", 0.022, 0.5475, 0.5372], ["O", 0.8171, 0.8673, 0.8149], ["O", 0.3561, 0.3665, 0.2693], ["O", 0.6312, 0.3483, 0.4179], ["Mg", 0.726, 0.7707, 0.4122], ["Mg", 0.2421, 0.0434, 0.3306], ["Mg", 0.5033, 0.1653, 0.6407], ["Mg", 0.9874, 0.7238, 0.6341], ["Mg", 0.4752, 0.0287, 0.2792], ["Mg", 0.4041, 0.566, 0.8149], ["Mg", 0.3343, 0.1619, 0.7255], ["O", 0.2231, 0.3, 0.5455], ["O", 0.8449, 0.5734, 0.3427], ["Mg", 0.772, 0.0223, 0.3802], ["O", 0.9661, 0.7938, 0.5358], ["O", 0.3266, 0.8359, 0.7788], ["O", 0.1524, 0.7827, 0.6032], ["Mg", 0.6702, 0.4924, 0.3723], ["Mg", 0.6922, 0.2639, 0.7309], ["Mg", 0.2455, 0.9368, 0.7876], ["Mg", 0.2324, 0.5295, 0.3457], ["O", 0.6508, 0.0191, 0.6069], ["Mg", 0.4868, 0.9043, 0.8157], ["Mg", 0.651, 0.6759, 0.6637], ["O", 0.5474, 0.9286, 0.2447], ["O", 0.247, 0.5622, 0.2722], ["Mg", 0.9805, 0.6727, 0.7768], ["Mg", 0.1578, 0.6301, 0.5888], ["Mg", 0.2537, 0.4283, 0.7325], ["Mg", 0.0268, 0.0123, 0.3928], ["O", 0.8294, 0.4059, 0.6957], ["Mg", 0.5111, 0.953, 0.372], ["Mg", 0.986, 0.3659, 0.7943], ["Mg", 0.9357, 0.1291, 0.8552], ["Mg", 0.6725, 0.1663, 0.5532], ["O", 0.598, 0.1143, 0.3329], ["Mg", 0.6819, 0.8963, 0.2847], ["O", 0.7515, 0.0145, 0.8741], ["Mg", 0.1773, 0.1292, 0.5104], ["O", 0.3584, 0.3942, 0.8614], ["O", 0.3613, 0.8586, 0.4151], ["O", 0.6055, 0.3623, 0.8662], ["O", 0.06, 0.2464, 0.2504], ["O", 0.1603, 0.0642, 0.4408], ["Mg", 0.9263, 0.4763, 0.3694], ["Mg", 0.4762, 0.3051, 0.2642], ["O", 0.8367, 0.5586, 0.6116], ["Mg", 0.2823, 0.2411, 0.8163], ["Mg", 0.2473, 0.9654, 0.4298], ["O", 0.5819, 0.314, 0.7658], ["Mg", 0.8267, 0.3862, 0.6245], ["Mg", 0.936, 0.3564, 0.5322], ["H", 0.6661, 0.3266, 0.1988], ["H", 0.8456, 0.8556, 0.2341], ["H", 0.5815, 0.9469, 0.2112], ["H", 0.0735, 0.239, 0.2153], ["H", 0.7107, 0.0353, 0.9001], ["H", 0.7136, 0.6835, 0.9159], ["H", 0.9697, 0.3423, 0.8973], ["H", 0.6247, 0.3412, 0.8984]]}, "structure_after_r2scan": {"lattice_angstrom": [[12.271, 0.0, 0.0], [-6.135, 10.627, 0.0], [0.0, 0.0, 26.74]], "sites_fractional": [["Mo", 0.079, 0.6624, 0.0547], ["Te", 0.7488, 0.3245, 0.9865], ["Te", 0.7482, 0.3221, 0.1198], ["Mo", 0.2531, 0.992, 0.0544], ["Te", 0.9128, 0.6584, 0.9862], ["Te", 0.912, 0.656, 0.1234], ["Mo", 0.0795, 0.1612, 0.0555], ["Te", 0.7477, 0.8275, 0.9873], ["Te", 0.7455, 0.8244, 0.1231], ["Mo", 0.2534, 0.492, 0.0544], ["Te", 0.9147, 0.1559, 0.987], ["Te", 0.9136, 0.158, 0.1238], ["Mo", 0.407, 0.8165, 0.054], ["Te", 0.0826, 0.4929, 0.9891], ["Te", 0.0815, 0.4913, 0.12], ["Mo", 0.4067, 0.317, 0.0545], ["Te", 0.0795, 0.9904, 0.9894], ["Te", 0.0809, 0.99, 0.1206], ["Mo", 0.5793, 0.6635, 0.0541], ["Te", 0.2446, 0.3223, 0.9865], ["Te", 0.2472, 0.3245, 0.1228], ["Mo", 0.7522, 0.9931, 0.0554], ["Te", 0.4146, 0.6569, 0.9847], ["Te", 0.414, 0.6574, 0.1229], ["Mo", 0.5771, 0.162, 0.053], ["Te", 0.2462, 0.8241, 0.9861], ["Te", 0.2468, 0.8241, 0.1224], ["Mo", 0.7518, 0.492, 0.0544], ["Te", 0.4115, 0.1576, 0.9845], ["Te", 0.4141, 0.1579, 0.123], ["Mo", 0.9084, 0.8189, 0.0553], ["Te", 0.5775, 0.4893, 0.9903], ["Te", 0.5791, 0.4917, 0.1196], ["Mo", 0.9127, 0.3196, 0.0541], ["Te", 0.5791, 0.9898, 0.9886], ["Te", 0.5778, 0.9919, 0.1179], ["O", 0.6865, 0.8458, 0.3579], ["Mg", 0.5497, 0.4803, 0.8702], ["Mg", 0.5225, 0.2159, 0.4591], ["Mg", 0.0175, 0.968, 0.809], ["O", 0.1578, 0.6101, 0.381], ["O", 0.0634, 0.5561, 0.7814], ["Mg", 0.7461, 0.4171, 0.8102], ["O", 0.6253, 0.5088, 0.6897], ["Mg", 0.4533, 0.3915, 0.6594], ["O", 0.3795, 0.6256, 0.7409], ["Mg", 0.4076, 0.6812, 0.5233], ["Mg", 0.5244, 0.1881, 0.8257], ["O", 0.8646, 0.9534, 0.6052], ["O", 0.8486, 0.9198, 0.2481], ["O", 0.6369, 0.9555, 0.7631], ["Mg", 0.5411, 0.4337, 0.7558], ["O", 0.475, 0.8373, 0.6756], ["Mg", 0.7778, 0.4493, 0.4683], ["Mg", 0.4533, 0.9387, 0.4807], ["O", 0.3893, 0.864, 0.3136], ["O", 0.9034, 0.1439, 0.79], ["Mg", 0.0727, 0.884, 0.7199], ["O", 0.9397, 0.3037, 0.604], ["O", 0.5251, 0.8587, 0.5238], ["O", 0.6748, 0.6595, 0.8967], ["O", 0.6656, 0.285, 0.6032], ["Mg", 0.6715, 0.4443, 0.5844], ["O", 0.0834, 0.3602, 0.7269], ["Mg", 0.6906, 0.8229, 0.8642], ["O", 0.6162, 0.5973, 0.396], ["Mg", 0.3187, 0.6856, 0.4226], ["O", 0.3925, 0.2207, 0.4976], ["Mg", 0.0017, 0.1751, 0.7271], ["O", 0.8637, 0.2901, 0.3917], ["Mg", 0.8064, 0.9558, 0.7559], ["Mg", 0.4395, 0.5535, 0.5952], ["Mg", 0.4147, 0.9348, 0.7157], ["Mg", 0.9675, 0.0746, 0.283], ["O", 0.2929, 0.9307, 0.4972], ["O", 0.0811, 0.8515, 0.7952], ["O", 0.2096, 0.045, 0.5724], ["O", 0.4016, 0.6191, 0.3827], ["O", 0.5686, 0.1092, 0.7016], ["Mg", 0.957, 0.995, 0.6678], ["O", 0.0085, 0.034, 0.517], ["Mg", 0.2218, 0.4065, 0.4914], ["O", 0.3362, 0.4636, 0.6574], ["O", 0.3768, 0.208, 0.6563], ["Mg", 0.5429, 0.7824, 0.7347], ["O", 0.8382, 0.0651, 0.6907], ["O", 0.5694, 0.5587, 0.8044], ["O", 0.9021, 0.3917, 0.2938], ["O", 0.3983, 0.131, 0.3967], ["O", 0.1552, 0.8766, 0.3673], ["Mg", 0.2481, 0.6393, 0.7858], ["Mg", 0.4559, 0.5343, 0.4326], ["O", 0.6211, 0.7003, 0.5971], ["O", 0.5295, 0.6934, 0.2747], ["O", 0.6098, 0.3793, 0.3193], ["Mg", 0.473, 0.8893, 0.6021], ["Mg", 0.1598, 0.8595, 0.5432], ["O", 0.7338, 0.8093, 0.4858], ["Mg", 0.7562, 0.1965, 0.4532], ["O", 0.9198, 0.8331, 0.4136], ["Mg", 0.2044, 0.3564, 0.864], ["Mg", 0.416, 0.3751, 0.5262], ["O", 0.0435, 0.3339, 0.475], ["Mg", 0.6579, 0.0142, 0.6846], ["O", 0.0242, 0.3156, 0.8709], ["Mg", 0.3886, 0.0819, 0.5419], ["Mg", 0.3199, 0.2224, 0.4276], ["O", 0.8025, 0.2978, 0.7974], ["Mg", 0.8729, 0.1207, 0.6181], ["O", 0.4131, 0.0117, 0.6048], ["O", 0.6517, 0.0143, 0.4245], ["Mg", 0.2442, 0.7886, 0.3562], ["Mg", 0.0638, 0.4001, 0.2773], ["Mg", 0.3335, 0.636, 0.6676], ["Mg", 0.8072, 0.5435, 0.7027], ["O", 0.7926, 0.3246, 0.5063], ["Mg", 0.6828, 0.9409, 0.4844], ["O", 0.9447, 0.0978, 0.4144], ["O", 0.4011, 0.1265, 0.2847], ["O", 0.5069, 0.4334, 0.589], ["Mg", 0.4075, 0.7519, 0.2691], ["O", 0.5495, 0.111, 0.5033], ["Mg", 0.6961, 0.8813, 0.5844], ["Mg", 0.0803, 0.5498, 0.4672], ["O", 0.8098, 0.5808, 0.7809], ["Mg", 0.1089, 0.3637, 0.6482], ["O", 0.7332, 0.5401, 0.5191], ["O", 0.4694, 0.5606, 0.5095], ["O", 0.1147, 0.1469, 0.8438], ["O", 0.6999, 0.7741, 0.7229], ["O", 0.5191, 0.7604, 0.8419], ["O", 0.3558, 0.6657, 0.5918], ["Mg", 0.0072, 0.9459, 0.5785], ["Mg", 0.0292, 0.503, 0.7107], ["Mg", 0.9736, 0.7184, 0.3882], ["Mg", 0.9224, 0.869, 0.4857], ["O", 0.9862, 0.6899, 0.7071], ["Mg", 0.7942, 0.2195, 0.3237], ["Mg", 0.2438, 0.9649, 0.6357], ["O", 0.2703, 0.9714, 0.7127], ["O", 0.9443, 0.5705, 0.4366], ["O", 0.3524, 0.3217, 0.7517], ["O", 0.7972, 0.1079, 0.5121], ["Mg", 0.7335, 0.1139, 0.8098], ["O", 0.2583, 0.5901, 0.4821], ["Mg", 0.2045, 0.2726, 0.3039], ["O", 0.575, 0.0709, 0.8452], ["O", 0.1186, 0.0934, 0.3246], ["Mg", 0.6554, 0.6487, 0.5275], ["Mg", 0.0176, 0.2799, 0.4004], ["Mg", 0.5553, 0.6742, 0.345], ["O", 0.2503, 0.4867, 0.8152], ["O", 0.824, 0.0799, 0.31], ["O", 0.6546, 0.3921, 0.2271], ["Mg", 0.3951, 0.5274, 0.2549], ["O", 0.3494, 0.1119, 0.804], ["O", 0.3138, 0.3702, 0.4396], ["Mg", 0.5483, 0.2254, 0.3553], ["O", 0.0025, 0.0019, 0.7381], ["Mg", 0.2279, 0.2043, 0.6128], ["Mg", 0.9576, 0.14, 0.4874], ["Mg", 0.7765, 0.4528, 0.2851], ["O", 0.1235, 0.3545, 0.3407], ["O", 0.047, 0.9031, 0.6473], ["O", 0.0787, 0.1844, 0.6497], ["Mg", 0.9114, 0.6125, 0.5434], ["O", 0.1451, 0.5451, 0.655], ["Mg", 0.7386, 0.6949, 0.783], ["O", 0.035, 0.5479, 0.5386], ["O", 0.829, 0.8631, 0.8178], ["O", 0.3647, 0.3661, 0.2707], ["O", 0.647, 0.3477, 0.4191], ["Mg", 0.7412, 0.7704, 0.4126], ["Mg", 0.2538, 0.0444, 0.329], ["Mg", 0.5182, 0.1664, 0.6416], ["Mg", 0.0056, 0.7242, 0.637], ["Mg", 0.486, 0.0286, 0.2791], ["Mg", 0.4337, 0.5935, 0.8141], ["Mg", 0.358, 0.1634, 0.7295], ["O", 0.2379, 0.3009, 0.5468], ["O", 0.8567, 0.5752, 0.3429], ["Mg", 0.7849, 0.0224, 0.3792], ["O", 0.9804, 0.7942, 0.5373], ["O", 0.3439, 0.834, 0.782], ["O", 0.1685, 0.7825, 0.6045], ["Mg", 0.6831, 0.492, 0.374], ["Mg", 0.7035, 0.2649, 0.7324], ["Mg", 0.2605, 0.9331, 0.7904], ["Mg", 0.2435, 0.5304, 0.3463], ["O", 0.6677, 0.0203, 0.6077], ["Mg", 0.5032, 0.9016, 0.8201], ["Mg", 0.6713, 0.6764, 0.6634], ["O", 0.559, 0.9277, 0.2439], ["O", 0.258, 0.5633, 0.2721], ["Mg", 0.9943, 0.6705, 0.7799], ["Mg", 0.1718, 0.6284, 0.5903], ["Mg", 0.2729, 0.4303, 0.7384], ["Mg", 0.0391, 0.0122, 0.3931], ["O", 0.8442, 0.405, 0.6979], ["Mg", 0.5203, 0.9569, 0.3726], ["Mg", 0.9885, 0.3559, 0.7946], ["Mg", 0.9502, 0.1305, 0.8568], ["Mg", 0.687, 0.1654, 0.5537], ["O", 0.6095, 0.1149, 0.332], ["Mg", 0.6959, 0.8965, 0.2838], ["O", 0.7693, 0.0148, 0.8788], ["Mg", 0.1903, 0.1291, 0.5114], ["O", 0.3684, 0.3681, 0.8719], ["O", 0.3712, 0.8611, 0.4154], ["O", 0.6249, 0.3639, 0.8685], ["O", 0.0721, 0.2476, 0.2491], ["O", 0.173, 0.0652, 0.4409], ["Mg", 0.9353, 0.4747, 0.3699], ["Mg", 0.4874, 0.3092, 0.266], ["O", 0.8508, 0.5604, 0.615], ["Mg", 0.2948, 0.2288, 0.8221], ["Mg", 0.26, 0.9666, 0.4295], ["O", 0.5918, 0.3109, 0.7685], ["Mg", 0.8425, 0.3859, 0.6266], ["Mg", 0.9514, 0.3572, 0.5338], ["H", 0.6745, 0.373, 0.1949], ["H", 0.8601, 0.854, 0.2348], ["H", 0.5899, 0.9466, 0.2101], ["H", 0.099, 0.248, 0.2152], ["H", 0.7125, 0.0371, 0.8949], ["H", 0.7585, 0.6709, 0.896], ["H", 0.9993, 0.357, 0.895], ["H", 0.6517, 0.3471, 0.9]]}, "definitions": "The barrier for holes is the channel's valence edge less the insulator's, and that for electrons is the insulator's conduction edge less the channel's. By our own rule, the glass's valence edge passes over one filled level for every 20 anions, which in oxides usually puts it 0.2 to 0.7 eV under the highest, and with nitrogen can put it further. Its conduction edge passes over up to as many empty levels that are spread over fewer than ten atoms.", "run_times": ["r²SCAN and HSE06 on the channel in our DFT code, 2 runs (3 to 12 atoms): 17 to 235 s each on 16 vCPUs (AMD EPYC, Intel Xeon).", "melt, quench and vibrations of the glass with PET-MAD, 6 runs (132 atoms): 2,167 to 2,276 s each on 4 vCPUs (AMD EPYC).", "r²SCAN relaxation of the glass in our DFT code, 6 runs (132 atoms): 111 to 925 s each on 16 vCPUs (AMD EPYC, Intel Xeon).", "levels of the glass in our DFT code, once with HSE06 and twice with dielectric-dependent PBE0, 6 runs (132 atoms): 323 to 548 s each on 16 vCPUs (AMD EPYC).", "melt and quench of the film with PET-MAD, 16 runs (192 atoms): 2,750 to 3,723 s each on 4 vCPUs (AMD EPYC).", "relaxation of the sheet on the film with PET-MAD and D3, 16 runs (228 atoms): 575 to 1,003 s each on 4 vCPUs (AMD EPYC).", "r²SCAN+rVV10 relaxation of the stack in our DFT code, 16 runs (228 atoms): 122 to 346 s each on 16 vCPUs (AMD EPYC, Intel Xeon)."]}